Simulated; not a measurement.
{"formula": "UO", "space_group": "Fm-3m", "property": "magnetic order and moments", "units": {"net spin moment": "μB per formula unit", "spin moment of U": "μB"}, "notes": ["An atom's calculated moment is the spin within a sphere whose radius is about 0.4 of its shortest bond. That isn't what is measured: in an ionic crystal it leaves out part of the ion's spin, a tenth in one test. So no difference from a measured moment is worked out.", "A ground state's magnetic order is among collinear orders.", "A ground state's net spin moment is of the spins alone.", "A ground state's spin moment of U is of the spin within an atomic sphere.", "A hybrid's magnetic order is among a few collinear orders from r²SCAN's search.", "The starting structure is a calculated one from the Materials Project, with 2 atoms in the primitive cell.", "Rock-salt UO is known only with some C or N in place of O. This is the ideal pure compound.", "Each ground state has the lowest of a few collinear magnetic orders, which needn't be the real crystal's.", "A method without structure_from relaxed the crystal itself. Its time sums all of its runs on this crystal, with any search of magnetic orders. A method with structure_from starts from that ground state, whose runs its time leaves out, and so does one with relaxed_again_from, which then relaxes the crystal by its own method. Runs on elements and free atoms, which many crystals share, are mostly left out too. Machines differ, so like runs' times can differ severalfold. K-points are counted before symmetry."], "notes_on_several_methods": [{"methods": ["LDA", "AM05", "BLYP", "PBE", "PBEsol", "revPBE", "RPBE", "BEEF-vdW", "optB86b-vdW", "optB88-vdW", "PBE+D3", "rev-vdW-DF2", "revPBE+D3", "rVV10", "vdW-DF-cx", "vdW-DF2", "vdW-DF3-opt2", "MS2", "revTPSS", "r²SCAN", "r²SCAN+D3", "r²SCAN+D4", "r²SCAN+rVV10", "SCAN"], "note": "The ground state's runs didn't search the filling of the open d or f shell, so a state of lower energy, perhaps with a gap, may have been missed."}], "calculated": {"the local density approximation": [{"method": "LDA", "program": "our DFT code", "values": {"magnetic order": "ferromagnetic", "net spin moment": 1.71, "spin moment of U": 1.32}, "vCPU_hours": 0.76, "longest_run": "Our DFT code, LDA relaxation (4 atoms, 864 k-points, spin-polarised, 8 steps): 56 s on 4 vCPUs (Intel Xeon)"}], "GGAs": [{"method": "AM05", "program": "VASP 6.6.1", "values": {"magnetic order": "ferromagnetic", "net spin moment": 1.79, "spin moment of U": 1.4}}, {"method": "BLYP", "program": "our DFT code", "values": {"magnetic order": "ferromagnetic", "net spin moment": 2.1, "spin moment of U": 1.68}, "vCPU_hours": 1.9, "longest_run": "Our DFT code, BLYP relaxation (4 atoms, 4,000 k-points, spin-polarised, 6 steps): 2.6 min on 16 vCPUs (Intel Xeon)"}, {"method": "PBE", "program": "VASP 6.6.1", "qualified_as": {"magnetic order": "undecided"}, "values": {"magnetic order": "ferromagnetic", "net spin moment": 1.89, "spin moment of U": 1.5}}, {"method": "PBE", "program": "our DFT code", "qualified_as": {"magnetic order": "undecided"}, "values": {"magnetic order": "ferromagnetic", "net spin moment": 1.96, "spin moment of U": 1.54}, "vCPU_hours": 1.0, "longest_run": "Our DFT code, PBE relaxation (4 atoms, 864 k-points, spin-polarised, 9 steps): 65 s on 4 vCPUs (Intel Xeon)"}, {"method": "PBEsol", "program": "our DFT code", "values": {"magnetic order": "ferromagnetic", "net spin moment": 1.82, "spin moment of U": 1.42}, "vCPU_hours": 0.87, "longest_run": "Our DFT code, PBEsol relaxation (4 atoms, 864 k-points, spin-polarised, 9 steps): 64 s on 4 vCPUs (Intel Xeon)"}, {"method": "PBEsol", "program": "VASP 6.6.1", "values": {"magnetic order": "ferromagnetic", "net spin moment": 1.78, "spin moment of U": 1.39}}, {"method": "revPBE", "program": "our DFT code", "qualified_as": {"net spin moment": "in its own antiferromagnetic order"}, "values": {"magnetic order": "antiferromagnetic", "net spin moment": 0.0, "spin moment of U": 1.65}, "vCPU_hours": 0.97, "longest_run": "Our DFT code, revPBE relaxation (8 atoms, 432 k-points, spin-polarised, 8 steps): 48 s on 16 vCPUs (Intel Xeon)"}, {"method": "RPBE", "program": "our DFT code", "qualified_as": {"net spin moment": "in its own antiferromagnetic order"}, "values": {"magnetic order": "antiferromagnetic", "net spin moment": 0.0, "spin moment of U": 1.67}, "vCPU_hours": 1.2, "longest_run": "Our DFT code, RPBE relaxation (4 atoms, 4,000 k-points, spin-polarised, 5 steps): 88 s on 16 vCPUs (Intel Xeon)"}], "GGAs with dispersion forces": [{"method": "BEEF-vdW", "program": "VASP 6.6.1", "qualified_as": {"magnetic order": "undecided"}, "values": {"magnetic order": "ferromagnetic", "net spin moment": 2.23, "spin moment of U": 1.8}}, {"method": "optB86b-vdW", "program": "VASP 6.6.1", "qualified_as": {"magnetic order": "undecided"}, "values": {"magnetic order": "ferromagnetic", "net spin moment": 1.9, "spin moment of U": 1.52}}, {"method": "optB88-vdW", "program": "VASP 6.6.1", "values": {"magnetic order": "ferromagnetic", "net spin moment": 2.07, "spin moment of U": 1.64}}, {"method": "PBE+D3", "program": "our DFT code", "qualified_as": {"magnetic order": "undecided"}, "values": {"magnetic order": "ferromagnetic", "net spin moment": 1.89, "spin moment of U": 1.48}, "vCPU_hours": 0.76, "longest_run": "Our DFT code, PBE+D3 relaxation (4 atoms, 864 k-points, spin-polarised, 9 steps): 65 s on 4 vCPUs (Intel Xeon)"}, {"method": "rev-vdW-DF2", "program": "VASP 6.6.1", "values": {"magnetic order": "ferromagnetic", "net spin moment": 1.91, "spin moment of U": 1.52}}, {"method": "revPBE+D3", "program": "our DFT code", "qualified_as": {"magnetic order": "undecided", "net spin moment": "in its own antiferromagnetic order"}, "values": {"magnetic order": "antiferromagnetic", "net spin moment": 0.0, "spin moment of U": 1.53}, "vCPU_hours": 0.96, "longest_run": "Our DFT code, revPBE+D3 relaxation (4 atoms, 864 k-points, spin-polarised, 9 steps): 65 s on 4 vCPUs (Intel Xeon)"}, {"method": "rVV10", "program": "VASP 6.6.1", "values": {"magnetic order": "ferromagnetic", "net spin moment": 2.06, "spin moment of U": 1.63}}, {"method": "vdW-DF-cx", "program": "VASP 6.6.1", "values": {"magnetic order": "ferromagnetic", "net spin moment": 1.89, "spin moment of U": 1.49}}, {"method": "vdW-DF2", "program": "VASP 6.6.1", "values": {"magnetic order": "ferromagnetic", "net spin moment": 2.22, "spin moment of U": 1.81}}, {"method": "vdW-DF3-opt2", "program": "VASP 6.6.1", "values": {"magnetic order": "ferromagnetic", "net spin moment": 1.9, "spin moment of U": 1.52}}], "meta-GGAs": [{"method": "MS2", "program": "VASP 6.6.1", "notes": ["In our tests on magnetic metals, MS2's runs in VASP on one structure settled in states up to 0.17 eV per atom apart."], "values": {"magnetic order": "ferromagnetic", "net spin moment": 2.01, "spin moment of U": 1.56}}, {"method": "revTPSS", "program": "VASP 6.6.1", "values": {"magnetic order": "ferromagnetic", "net spin moment": 1.9, "spin moment of U": 1.5}}, {"method": "r²SCAN", "program": "our DFT code", "qualified_as": {"magnetic order": "its energy against the other sort of order wasn't established"}, "values": {"magnetic order": "ferromagnetic", "net spin moment": 2.15, "spin moment of U": 1.69}, "vCPU_hours": 4.9, "longest_run": "Our DFT code, r²SCAN relaxation (4 atoms, 3,600 k-points, spin-polarised, 9 steps): 5.9 min on 16 vCPUs (Intel Xeon)"}, {"method": "r²SCAN", "program": "VASP 6.6.1", "qualified_as": {"magnetic order": "its energy against the other sort of order wasn't established"}, "values": {"magnetic order": "ferromagnetic", "net spin moment": 2.15, "spin moment of U": 1.69}}, {"method": "r²SCAN+D3", "program": "our DFT code", "qualified_as": {"magnetic order": "its energy against the other sort of order wasn't established"}, "values": {"magnetic order": "ferromagnetic", "net spin moment": 2.13, "spin moment of U": 1.68}, "vCPU_hours": 5.5, "longest_run": "Our DFT code, r²SCAN+D3 relaxation (4 atoms, 3,600 k-points, spin-polarised, 11 steps): 6.8 min on 16 vCPUs (Intel Xeon)"}, {"method": "r²SCAN+D4", "program": "our DFT code", "qualified_as": {"magnetic order": "its energy against the other sort of order wasn't established"}, "values": {"magnetic order": "ferromagnetic", "net spin moment": 2.14, "spin moment of U": 1.68}, "vCPU_hours": 4.6, "longest_run": "Our DFT code, r²SCAN+D4 relaxation (4 atoms, 3,600 k-points, spin-polarised, 9 steps): 4.0 min on 16 vCPUs (AMD EPYC)"}, {"method": "r²SCAN+rVV10", "program": "our DFT code", "qualified_as": {"magnetic order": "its energy against the other sort of order wasn't established"}, "values": {"magnetic order": "ferromagnetic", "net spin moment": 2.13, "spin moment of U": 1.67}, "vCPU_hours": 7.2, "longest_run": "Our DFT code, r²SCAN+rVV10 relaxation (4 atoms, 3,600 k-points, spin-polarised, 12 steps): 11 min on 16 vCPUs (Intel Xeon)"}, {"method": "SCAN", "program": "VASP 6.6.1", "qualified_as": {"net spin moment": "in its own antiferromagnetic order"}, "notes": ["In our first four compounds of uranium, SCAN in VASP lay unusually far from r²SCAN, by 0.6 to 0.9 eV per U and 3 to 5% in volume. We haven't checked whether that comes from the functional or from its PAW file, which was made for PBE."], "values": {"magnetic order": "antiferromagnetic", "net spin moment": 0.0, "spin moment of U": 1.58}}], "functionals with a Hubbard U": [{"method": "r²SCAN+U", "program": "our DFT code", "qualified_as": {"net spin moment": "in its own antiferromagnetic order"}, "values": {"magnetic order": "antiferromagnetic", "net spin moment": 0.0, "spin moment of U": 2.33}, "vCPU_hours": 33, "longest_run": "Our DFT code, r²SCAN+U relaxation (4 atoms, 3,420 k-points, spin-polarised, 5 steps): 14 min on 16 vCPUs (Intel Xeon)", "notes_on_the_results": {"notes": ["Its relaxed structure has space group R-3m, to within 0.1 Å."]}}], "hybrid functionals": [{"method": "B3LYP", "program": "our DFT code", "qualified_as": {"magnetic order": "its energy against the other sort of order wasn't established"}, "values": {"magnetic order": "ferromagnetic", "net spin moment": 2.67, "spin moment of U": 2.24}, "vCPU_hours": 53, "longest_run": "Our DFT code, B3LYP relaxation (2 atoms, 12×12×12 k-mesh, spin-polarised, 14 steps): 1.7 h on 16 vCPUs (Intel Xeon)"}, {"method": "HSE06", "program": "our DFT code", "qualified_as": {"magnetic order": "its energy against the other sort of order wasn't established"}, "values": {"magnetic order": "ferromagnetic", "net spin moment": 2.15, "spin moment of U": 1.77}, "vCPU_hours": 33, "longest_run": "Our DFT code, HSE06 relaxation (2 atoms, 12×12×12 k-mesh, spin-polarised, 10 steps): 63 min on 16 vCPUs (Intel Xeon)"}, {"method": "HSE06+D3", "program": "our DFT code", "qualified_as": {"magnetic order": "its energy against the other sort of order wasn't established"}, "values": {"magnetic order": "ferromagnetic", "net spin moment": 2.17, "spin moment of U": 1.76}, "vCPU_hours": 21, "longest_run": "Our DFT code, HSE06+D3 relaxation (2 atoms, 12×12×12 k-mesh, spin-polarised, 7 steps): 29 min on 16 vCPUs (Intel Xeon)"}, {"method": "HSEsol", "program": "our DFT code", "qualified_as": {"magnetic order": "its energy against the other sort of order wasn't established"}, "values": {"magnetic order": "ferromagnetic", "net spin moment": 2.17, "spin moment of U": 1.76}, "vCPU_hours": 21, "longest_run": "Our DFT code, HSEsol relaxation (2 atoms, 12×12×12 k-mesh, spin-polarised, 7 steps): 31 min on 16 vCPUs (Intel Xeon)"}, {"method": "PBE0", "program": "our DFT code", "qualified_as": {"magnetic order": "its energy against the other sort of order wasn't established"}, "values": {"magnetic order": "ferromagnetic", "net spin moment": 2.15, "spin moment of U": 1.78}, "vCPU_hours": 42, "longest_run": "Our DFT code, PBE0 relaxation (2 atoms, 12×12×12 k-mesh, spin-polarised, 8 steps): 68 min on 16 vCPUs (Intel Xeon)"}, {"method": "r²SCAN0", "program": "our DFT code", "qualified_as": {"magnetic order": "its energy against the other sort of order wasn't established"}, "values": {"magnetic order": "ferromagnetic", "net spin moment": 2.31, "spin moment of U": 1.94}, "vCPU_hours": 17, "longest_run": "Our DFT code, r²SCAN0 relaxation (2 atoms, 12×12×12 k-mesh, spin-polarised, 5 steps): 20 min on 16 vCPUs (Intel Xeon)"}, {"method": "r²SCANh", "program": "our DFT code", "qualified_as": {"magnetic order": "its energy against the other sort of order wasn't established"}, "values": {"magnetic order": "ferromagnetic", "net spin moment": 2.2, "spin moment of U": 1.79}, "vCPU_hours": 17, "longest_run": "Our DFT code, r²SCANh single point (2 atoms, 12×12×12 k-mesh, spin-polarised): 22 min on 16 vCPUs (Intel Xeon)"}]}, "without_a_value": [{"methods": ["LAK in VASP"], "why": "It gave no result. The electrons settled in another state when the bands were calculated."}, {"methods": ["r²SCAN-L in VASP"], "why": "Our set-up doesn't run it."}, {"methods": ["OFR2 in VASP"], "why": "Our set-up doesn't run it."}, {"methods": ["r²SCAN in ABINIT"], "why": "Our set-up doesn't run it."}, {"methods": ["linear response for U and V", "linear response for U and V in r²SCAN"], "why": "Our set-up doesn't run it: Linear response is set up here to give a U to the d shells of Sc to Cu, Y to Ag and Hf to Au, and this crystal has none of those."}], "notes_on_the_results": {"notes": ["The ground states with a U are in r²SCAN+U (U = 1 eV on uranium)."], "notes_on_several_methods": [{"methods": "all", "note": "The real moments on uranium, and their order, may be quite different, and in many such metals they vanish."}, {"methods": ["BLYP", "revPBE", "RPBE", "BEEF-vdW", "optB88-vdW", "revPBE+D3", "rVV10", "vdW-DF2", "MS2", "r²SCAN", "r²SCAN+D3", "r²SCAN+D4", "r²SCAN+rVV10", "SCAN", "r²SCAN0", "r²SCANh"], "note": "Its relaxed structure has space group R-3m."}]}}